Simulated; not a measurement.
{"formula": "La2Ni3RuGa4", "space_group": "P-4m2", "property": "orbital make-up of the electronic states", "method": {"name": "r²SCAN, with Löwdin's projections of the states", "program": "our DFT code", "known_error": "In our tests on 61 crystals, our DFT code and VASP agreed within 0.05 eV on a centre and 1 point on a share nine times in ten, but another choice of orbitals often changes a share by 10 to 60% of itself, and typically moves a centre by 0.1 eV, or by 0.3 for an early metal's d and 0.7 for a metal's p."}, "notes": ["Our DFT code projects the states on free atoms' orbitals, made orthogonal by Löwdin's method, and our own script averages over energy, so counts and shares are approximate.", "A shell's centre is the mean energy of the middle 80% of its filled states, over all its element's atoms, and its marks are the means around their 10% and 90% points. Its count includes its share of the bonds, so a formally empty shell has one too.", "Energies are from the Fermi level, and states are counted down to −12 eV, or −17 for La 5d, Ga 4s and Ga 4p. A shell may have gaps between its marks, so its centre is a mean and needn't be a level. Weight in a distant band can pull a mark far out, and the centre too.", "Densities of states are of both spins, and are converged to about 5%, except beside narrow peaks and in dips. Those at the Fermi level are averaged over about 0.1 eV, so beside a steep edge they take in its tail.", "The rest of the states lies in shells that aren't named, such as most elements' outer s, or in no orbital, as between the atoms. Most metals' empty p shells aren't projected on, so their neighbours' counts and shares take in part of that weight.", "The d shell of La is wide enough to take in part of the neighbours' states, so its weight in the filled states and at the Fermi level can be too high.", "The f shell of La is empty in the free atom, so its count is mixed in from other states, and its weight in the filled states and at the Fermi level depends much on the projection."], "structure": {"cell": {"a": 4.242, "c": 9.806}, "sites": [["La", "2g", 0, 0.5, 0.2436], ["Ni", "1a", 0, 0, 0], ["Ni", "2g", 0, 0.5, 0.6237], ["Ru", "1b", 0.5, 0.5, 0], ["Ga", "1c", 0.5, 0.5, 0.5], ["Ga", "1d", 0, 0, 0.5], ["Ga", "2g", 0, 0.5, 0.8729]], "relaxed_in": "r²SCAN", "starting_structure": "a calculated one from the Alexandria database"}, "values": {"filled_shells": {"La 5d": {"electrons_per_atom": 2.1, "centre_eV": -2.64, "lower_mark_eV": -6.9, "upper_mark_eV": -0.3}, "La 4f": {"electrons_per_atom": 0.2, "centre_eV": -1.61, "lower_mark_eV": -4.2, "upper_mark_eV": -0.3}, "Ni 3d": {"electrons_per_atom": 8.9, "centre_eV": -1.79, "lower_mark_eV": -2.8, "upper_mark_eV": -1.0}, "Ru 4d": {"electrons_per_atom": 7.5, "centre_eV": -2.01, "lower_mark_eV": -4.0, "upper_mark_eV": -0.8}, "Ga 4s": {"electrons_per_atom": 1.2, "centre_eV": -6.59, "lower_mark_eV": -8.4, "upper_mark_eV": -2.7}, "Ga 4p": {"electrons_per_atom": 2.2, "centre_eV": -2.77, "lower_mark_eV": -7.5, "upper_mark_eV": -0.5}}, "states_at_the_fermi_level_per_eV_per_atom": 0.54, "mean_states_per_eV_per_atom_in_ranges_from_the_fermi_level": {"−1.5 to 0 eV": 0.98, "−0.3 to 0 eV": 0.6, "0 to 0.3 eV": 0.54, "0 to 1.5 eV": 0.55}, "shares_at_the_fermi_level_percent": {"Ga 4p": 32, "La 5d": 25, "Ni 3d": 23, "Ru 4d": 8, "La 4f": 3, "Ga 4s": 3, "the rest": 6}, "states_at_the_fermi_level_per_eV_per_atom_of_its_element": {"La 5d": 0.69, "La 4f": 0.072, "Ni 3d": 0.41, "Ru 4d": 0.44, "Ga 4s": 0.036, "Ga 4p": 0.44}}, "ground_state": {"method": "r²SCAN", "program": "our DFT code", "energy_above_hull_meV_per_atom": 1, "magnetic_order": "none"}, "notes_on_the_results": {"notes": ["Within 1.5 eV of the Fermi level the density of states, per eV and atom and averaged over about 0.1 eV, is highest (3.26) at the lower end of that range. Within 1.5 eV of the Fermi level it is lowest (0.41) at the upper end of that range."]}, "run_times": {"this_property": ["Our DFT code, r²SCAN single point with density of states (10 atoms, 324 k-points, 1,792-point k-mesh for the density of states): 33 s on 16 vCPUs (AMD EPYC)."]}}